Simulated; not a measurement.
{"formula": "C2H7N4NaO2", "space_group": "Pnma", "property": "spin–orbit splittings at the band edges", "method": {"name": "r²SCAN with spin–orbit coupling", "program": "dft", "known_error": "In our tests on 11 semiconductors with no atom heavier than tellurium, r²SCAN's split-off energies were typically 5% under the measured ones (in Carrier and Wei, arXiv:cond-mat/0403409), while its gaps are usually too narrow, and its spin splittings have had only one test against measurement (Sakano et al., arXiv:1205.3005)."}, "notes": ["The bands, and so the gap, were made self-consistent with spin–orbit coupling, with no atom moved.", "The crystal has an inversion, which with time reversal keeps every level twofold, so no band's spins are split.", "Coordinates of k are in the reciprocal axes of the conventional cell.", "The remaining notes are on the crystal's structure and ground state.", "The gap in r²SCAN+rVV10 is typically 20 to 30% too narrow, by our tests."], "structure": {"cell": {"a": 6.833, "b": 6.748, "c": 12.01}, "sites": [["Na", "4c", 0.1331, 0.25, 0.2241], ["C", "4c", 0.1182, 0.25, 0.518], ["C", "4c", 0.3339, 0.25, 0.5282], ["O", "8d", 0.1263, 0.5098, 0.7796], ["N", "4c", 0.0169, 0.25, 0.4228], ["N", "4c", 0.3163, 0.25, 0.938], ["N", "4c", 0.3284, 0.25, 0.0469], ["N", "4c", 0.4974, 0.25, 0.8946], ["H", "4c", 0.3751, 0.25, 0.6157], ["H", "8d", 0.0777, 0.0789, 0.7212], ["H", "8d", 0.1028, 0.6197, -0.0115], ["H", "8d", 0.1755, 0.0778, 0.8379]], "relaxed_in": "r²SCAN+rVV10", "starting_structure": "a measured one from the Crystallography Open Database"}, "values": {"r²SCAN_gap_without_the_coupling_eV": 5.32, "r²SCAN_gap_with_the_coupling_eV": 5.32, "valence_top_at": "near k = (0.33, 0, 0)", "conduction_bottom_at": "near k = (0.25, 0, 0)", "valence_spin_splitting_meV": 0, "valence_spin_splitting_coefficient_α_eV_Å": 0, "conduction_spin_splitting_meV": 0, "conduction_spin_splitting_coefficient_α_eV_Å": 0}, "ground_state": {"method": "r²SCAN+rVV10", "program": "dft", "energy_above_hull_meV_per_atom": 155, "magnetic_order": "none"}, "notes_on_the_results": {"notes": ["Without the coupling, neither edge is a threefold level that lies clear of the other bands, so no split-off energy is given.", "The remaining notes are on the crystal's structure and ground state.", "Its volume ends 7% smaller than in the measured structure from which it began. The calculation leaves out thermal and zero-point expansion."]}, "run_times": {"this_property": ["r²SCAN single point (64 atoms, 18 k-points): 20 s on 4 vCPUs (AMD EPYC).", "r²SCAN single point (64 atoms, 64 k-points): 16 s on 16 vCPUs (AMD EPYC).", "r²SCAN single point with band energies, 2 runs (64 atoms, 18 k-points): 12 s (bands at 25 k-points) and 20 s (bands at 55 k-points) on 16 vCPUs (AMD EPYC).", "r²SCAN+SOC single point with band energies (64 atoms, 18 k-points, with a search for the band edges over many further k-points): 31 s on 16 vCPUs (AMD EPYC).", "Together these used 22 vCPU-minutes."]}}